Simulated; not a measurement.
{"formula": "TiPdGe", "space_group": "P-62m", "property": "electron–phonon coupling and superconductivity", "method": {"name": "An attempt at harmonic phonons and their coupling to the electrons by linear response in r²SCAN, without spin–orbit coupling, and then at the isotropic Eliashberg equations, with an assumed μ* of 0.13, the conventional value (arXiv:cond-mat/9604124), which we take at the phonons' root mean square energy", "program": "dft"}, "notes": ["The DFT code relaxed the crystal again in r²SCAN, where its volume is the same. Linear response gave its harmonic phonons and their coupling to the electrons, on a mesh that stands for a supercell 11 Å wide. The electrons' smearing of 0.4 eV, with which the phonons were calculated, can hide a weak charge-density wave. For the sums over the Fermi surface, the phonons and their coupling were interpolated onto a much denser mesh.", "The remaining notes are on the crystal's structure and ground state.", "A real form can lie above another if it is made at high pressure or temperature. DFT can also misrank two forms, as r²SCAN puts rutile above anatase, and hcp Co above bcc."], "caution": "Some of these results are doubtful; see the notes after them.", "values": {"electron_phonon_coupling_lambda": null, "superconducting_temperature_K": null}, "structure": {"cell": {"a": 6.595, "c": 3.714}, "sites": [["Ti", "3f", 0.4118, 0, 0], ["Pd", "3g", 0.7404, 0, 0.5], ["Ge", "1a", 0, 0, 0], ["Ge", "2d", "1/3", "2/3", 0.5]], "relaxed_in": "r²SCAN", "starting_structure": "a measured one from the Crystallography Open Database"}, "ground_state": {"method": "r²SCAN", "program": "dft", "energy_above_hull_meV_per_atom": 30, "magnetic_order": "none"}, "notes_on_the_results": {"notes": ["No value is given. It is a semimetal or a poor metal, with a plasma energy of 1.4 eV in r²SCAN, whose few carriers depend too much on the functional and the mesh.", "The run's numbers follow all the same. They may be far off.", "Coupling: λ = 0.18, with 0.22 states per eV per atom at r²SCAN's Fermi level. The density of states is averaged over much less than 0.1 eV, and a mean over that range differs from it. The phonons that couple have a logarithmic mean of 14.1 meV and a root mean square of 18.3 meV, so λ⟨ω²⟩ = 62 meV². That product goes inversely as the mass of the atoms that move, so it weighs light atoms most, and compares the strength of scattering only between crystals of like masses. The highest phonon is 35.2 meV.", "Phonons under 12.1 meV give half of λ. By wavevector, the 16% of the zone that couples most strongly gives half. The three lowest of the 27 branches give 23%. By the atoms that move, Ti gives 0.05, Pd gives 0.08 and Ge gives 0.05.", "Transition: the isotropic Eliashberg equations give none down to 0.1 K with an assumed repulsion of μ* = 0.13, or even 0.10.", "The coupling makes the electrons 1 + λ = 1.18 times as heavy, and with that their heat capacity over the temperature is γ = 1.82 mJ/(mol K²) per formula unit. The bands alone give a plasma energy of E = 1.4 eV and a Fermi speed of v = 0.24 × 10⁶ m/s, in the mean over directions. With no isotropic transition, no gap, penetration depth or coherence length is given.", "With an eighth of the points on the mesh for the Fermi surface, λ comes out 3% lower. The full mesh's density of states is within 3% of the converged one. The phonons' own mesh wasn't refined. At q = (0, 0, 0.5) and q = (0.5, 0, 0.5) in the reciprocal axes of the cell that is given, where a distortion would double the primitive cell, the phonons are merely interpolated, so an instability there could be missed.", "The remaining notes are on the crystal's structure and ground state.", "The crystal lies 30 meV per atom above another structure of this formula, one from the Materials Project in space group Pnma."], "on_the_method": {"known_error": "In our tests on 39 superconductors it gave 0.3 to 5.5 times the measured transition temperature, and typically 1.3 times, on 20 its λ was typically 1.5 times the value inferred from experiment, and a few metals that hardly superconduct, or don't, got transitions of up to 12 K. Those runs had passed the checks that this one failed."}}, "run_times": {"this_property": ["r²SCAN single point, 2 runs (9 atoms): 7 s (96 k-points) and 19 s (832 k-points) on 4 vCPUs (AMD EPYC).", "r²SCAN relaxation (9 atoms, 360 k-points, 2 steps): 20 s on 4 vCPUs (AMD EPYC).", "r²SCAN DFPT electron–phonon coupling with its ground state, Boltzmann resistivity and Eliashberg equations (9 atoms, 324 k-points, 12-point q-mesh, 6,144-point fine k- and q-mesh): 13 min on 60 vCPUs (Intel Xeon).", "Together these used 13 vCPU-hours."]}}